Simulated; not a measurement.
{"formula": "YFePoO6", "space_group": "P-31c", "property": "Bader charges", "method": {"name": "r²SCAN+U (U = 2.5 eV on Fe), with Bader's analysis of the density", "program": "our DFT code", "known_error": "In our tests on over 100 crystals, our DFT code's and VASP's mean charges of an element differed by 0.01 e in the median, and by about 0.3 e at most, in perchlorates, where our DFT code's match a calculation with all the electrons."}, "notes": ["A Bader charge is not an oxidation state: in a salt it's usually smaller, and in an alloy it also counts how the atoms share the space.", "Our own script averages the atoms' charges, and gives any maximum of the density on a bond between two like atoms of a non-metal or metalloid to those atoms.", "The values leave out spin–orbit coupling.", "The remaining notes are on the crystal's structure and ground state.", "Nearly all the compounds of Po from which the hull is built are copies of like elements' compounds, so a missing competing phase is likelier than usual.", "In our tests on oxides, the gap in r²SCAN with a U missed measured ones by 0.5 eV on average, and was about as often too wide as too narrow.", "r²SCAN+U can choose the wrong magnetic order, or give one to a crystal that really has none."], "structure": {"cell": {"a": 5.285, "c": 9.776}, "sites": [["Y", "2b", 0, 0, 0], ["Fe", "2c", "1/3", "2/3", 0.25], ["Po", "2d", "2/3", "1/3", 0.25], ["O", "12i", -0.0018, 0.3551, 0.6363]], "relaxed_in": "r²SCAN+U (U = 2.5 eV on Fe)", "starting_structure": "a guess, made by putting other elements into another crystal's structure, with its cell estimated from like compounds, by learned potentials and a fit to DFT's volumes"}, "values": {"mean_charges_e": {"Y": 2.35, "Fe": 1.94, "Po": 3.02, "O": -1.22}, "mean_basin_volumes_Å3": {"Y": 13.0, "Fe": 7.6, "Po": 11.6, "O": 14.3}}, "ground_state": {"method": "r²SCAN+U", "program": "our DFT code", "energy_above_hull_meV_per_atom": 56, "magnetic_order": "antiferromagnetic"}, "run_times": {"this_property": ["Our DFT code, r²SCAN+U single point with Bader charges (36 atoms, 96 k-points, spin-polarised): 77 s on 16 vCPUs (Intel Xeon)."]}}